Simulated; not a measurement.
{"formula": "MgRuP", "space_group": "P4/nmm", "property": "electric field gradients and quadrupole couplings", "method": {"name": "r²SCAN", "program": "dft", "known_error": "In our tests on 74 crystals, 83 quadrupole couplings of various elements lay typically 10% from the measured ones, and within 25% four times in five, though small ones can be far off."}, "notes": ["The gradients are for atoms at rest. Vzz is the tensor's principal value of largest size. A coupling is the size of eQVzz/h, for the isotope's tabulated quadrupole moment Q (Stone, IAEA, INDC(NDS)-0833, 2021)."], "caution": "Some of these results are doubtful; see the notes after them.", "structure": {"origin_choice": 2, "cell": {"a": 4.025, "c": 5.78}, "sites": [["Mg", "2c", 0.25, 0.25, 0.3335], ["Ru", "2a", 0.75, 0.25, 0], ["P", "2c", 0.25, 0.25, 0.7818]], "relaxed_in": "r²SCAN", "starting_structure": "a calculated one from the Alexandria database"}, "values": {"sites": {"Mg": {"Vzz_1e21_V_per_m2": -1.78, "asymmetry": 0.0, "Vzz_axis": "along c (towards a neighbouring P)", "isotope": "25Mg", "quadrupole_coupling_size_MHz": 8.58, "highest_NQR_line_MHz": 2.57}, "Ru": {"Vzz_1e21_V_per_m2": 2.13, "asymmetry": 0.0, "isotope": "101Ru", "quadrupole_coupling_size_MHz": 23.7, "highest_NQR_line_MHz": 7.11}, "P": {"Vzz_1e21_V_per_m2": -3.96, "asymmetry": 0.0}}}, "ground_state": {"method": "r²SCAN", "program": "dft", "energy_above_hull_meV_per_atom": 51, "magnetic_order": "none"}, "notes_on_the_results": {"notes": ["At Ru and P, a coarser mesh of k-points may change the gradient by up to a quarter, or by 0.04 × 10²¹ V/m² where it is small.", "The remaining notes are on the crystal's structure and ground state.", "The crystal lies 51 meV per atom above another structure of this formula, one from OQMD in space group Pnma."]}, "run_times": {"this_property": ["r²SCAN single point with electric field gradients (6 atoms, 4,000 k-points): 14 s on 16 vCPUs (Intel Xeon).", "r²SCAN single point with electric field gradients (6 atoms, 1,936 k-points): 26 s on 4 vCPUs (Intel Xeon).", "Together these used 5.5 vCPU-minutes."]}}